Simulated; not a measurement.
{"formula": "Ba6Zn6ZrS14", "space_group": "I4/mcm", "property": "electric field gradients and quadrupole couplings", "method": {"name": "r²SCAN+rVV10", "program": "dft", "known_error": "In our tests on 74 crystals, 83 quadrupole couplings of various elements lay typically 10% from the measured ones, and within 25% four times in five, though small ones can be far off."}, "notes": ["The gradients are for atoms at rest. Vzz is the tensor's principal value of largest size. A coupling is the size of eQVzz/h, for the isotope's tabulated quadrupole moment Q (Stone, IAEA, INDC(NDS)-0833, 2021). A site's number counts its element's sites in the structure's order.", "The remaining notes are on the crystal's structure and ground state.", "The gap in r²SCAN+rVV10 is typically 20 to 30% too narrow, by our tests."], "caution": "Some of these results are doubtful; see the notes after them.", "values": {"sites": {"Ba1": {"Vzz_1e21_V_per_m2": 4.54, "asymmetry": 0.18, "isotope": "137Ba", "quadrupole_coupling_size_MHz": 25.9, "highest_NQR_line_MHz": 13.0}, "Ba2": {"Vzz_1e21_V_per_m2": 6.06, "asymmetry": 0.84, "isotope": "137Ba", "quadrupole_coupling_size_MHz": 34.6, "highest_NQR_line_MHz": 19.2}, "Zn1": {"Vzz_1e21_V_per_m2": 4.61, "asymmetry": 0.32, "Vzz_axis": "at right angles to c", "isotope": "67Zn", "quadrupole_coupling_size_MHz": 13.6, "highest_NQR_line_MHz": 4.0}, "Zn2": {"Vzz_1e21_V_per_m2": -2.15, "asymmetry": 0.05, "Vzz_axis": "towards a neighbouring S", "isotope": "67Zn", "quadrupole_coupling_size_MHz": 6.34, "highest_NQR_line_MHz": 1.9}, "Zr": {"Vzz_1e21_V_per_m2": -1.04, "asymmetry": 0.0, "isotope": "91Zr", "quadrupole_coupling_size_MHz": 4.44, "highest_NQR_line_MHz": 1.33}, "S1": {"Vzz_1e21_V_per_m2": -0.57, "asymmetry": 0.0, "isotope": "33S", "quadrupole_coupling_size_MHz": 0.952, "highest_NQR_line_MHz": 0.476}, "S2": {"Vzz_1e21_V_per_m2": -5.36, "asymmetry": 0.0, "isotope": "33S", "quadrupole_coupling_size_MHz": 8.99, "highest_NQR_line_MHz": 4.5}, "S3": {"Vzz_1e21_V_per_m2": 2.82, "asymmetry": 0.69, "isotope": "33S", "quadrupole_coupling_size_MHz": 4.73, "highest_NQR_line_MHz": 2.55}, "S4": {"Vzz_1e21_V_per_m2": -1.77, "asymmetry": 0.68, "isotope": "33S", "quadrupole_coupling_size_MHz": 2.96, "highest_NQR_line_MHz": 1.59}, "S5": {"Vzz_1e21_V_per_m2": -5.17, "asymmetry": 0.82, "isotope": "33S", "quadrupole_coupling_size_MHz": 8.67, "highest_NQR_line_MHz": 4.79}}}, "structure": {"cell": {"a": 16.287, "c": 9.849}, "sites": [["Ba", "8h", 0.2289, 0.7289, 0], ["Ba", "16j", 0.1982, 0, 0.25], ["Zn", "8h", 0.3826, 0.8826, 0], ["Zn", "16l", 0.0891, 0.5891, 0.15], ["Zr", "4c", 0, 0, 0], ["S", "4a", 0, 0, 0.25], ["S", "4b", 0, 0.5, 0.25], ["S", "16k", 0.0157, 0.6729, 0], ["S", "16k", 0.1123, 0.1135, 0], ["S", "16l", 0.1682, 0.6682, 0.2919]], "relaxed_in": "r²SCAN+rVV10", "starting_structure": "a calculated one from the Materials Project"}, "ground_state": {"method": "r²SCAN+rVV10", "program": "dft", "energy_above_hull_meV_per_atom": 0, "magnetic_order": "none"}, "notes_on_the_results": {"notes": ["Where the asymmetry is near 1, Vzz's sign and axis say little."]}, "run_times": {"this_property": ["r²SCAN+rVV10 single point with electric field gradients (54 atoms, 45 k-points): 41 s on 16 vCPUs (AMD EPYC)."]}}